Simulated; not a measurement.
{"formula": "SrRh2SnSb", "space_group": "P4/nmm", "property": "magnetic moments under pressure", "method": {"name": "r²SCAN, from cells of slightly less and more volume with the shape and atoms relaxed, at 0 K", "program": "dft", "known_error": "In our tests of r²SCAN on three strongly magnetic metals, the net moment's fall with pressure was within 12% of the measured one in two of them, but three times too small in YFe₂, and in 29 crystals whose d ln m/d ln V was 1 or more, another meta-GGA found no magnetic order in half, and typically differed by a factor of two in the rest."}, "notes": ["The values leave out spin–orbit coupling."], "caution": "Some of these results are doubtful; see the notes after them.", "structure": {"origin_choice": 2, "cell": {"a": 4.489, "c": 10.916}, "sites": [["Sr", "2c", 0.25, 0.25, 0.2479], ["Rh", "2a", 0.75, 0.25, 0], ["Rh", "2c", 0.25, 0.25, 0.6326], ["Sn", "2b", 0.75, 0.25, 0.5], ["Sb", "2c", 0.25, 0.25, 0.8723]], "relaxed_in": "r²SCAN", "starting_structure": "a calculated one from the Open Quantum Materials Database"}, "values": {"log_moment_slope_with_log_volume": null, "hydrostatic_bulk_modulus_GPa": 92.9}, "ground_state": {"method": "r²SCAN", "program": "dft", "energy_above_hull_meV_per_atom": 0, "magnetic_order": "antiferromagnetic", "kind_of_order_is_decided_in_this_method": false}, "notes_on_the_results": {"notes": ["With 2% less and more volume (steps of 0.02 in ln V), and the shape and atoms relaxed, in the same magnetic order, the pressure changes by +1.85 and −1.86 GPa, which is a bulk modulus of 92.9 GPa. Each 1% of volume changes a by 0.52% and c by −0.05%.", "The moments are lost when squeezed, so no slope is given. From the squeezed cell to the stretched one, the integral of the spin density's size is 0.000, 0.054 and 0.072 μB per atom.", "Its elastic constants didn't settle whether the structure is mechanically stable, and these results are for it with its symmetry kept.", "The remaining notes are on the crystal's structure and ground state.", "The magnetic order is undecided, since the lowest states are too close to rank with confidence. DFT often gives a metal weak moments that the real one lacks, so this one's may not be real."]}, "run_times": {"this_property": ["r²SCAN relaxation in a fixed cell, 9 runs (20 atoms, 256 k-points, spin-polarised): from 64 s (2 steps) to 2.1 min (4 steps) on 16 vCPUs (AMD EPYC), summing to 14 min."]}}